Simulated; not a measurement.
{"formula": "Zr2Pt9Sb", "space_group": "P4/mmm", "property": "relaxed structure and formation energy", "method": {"name": "r²SCAN", "program": "our DFT code", "known_error": "On alloys and other crystals with few anions or none in our tests, it missed measured formation enthalpies by 0.05 eV per atom and volumes by 1.5% on average. Its competing phases and elements may have used any of our builds. Put on one zero, their energies agreed within 0.13 meV per atom in nine of ten, but about one magnetic run in fifty ended in another state."}, "notes": ["A learned potential took the relaxation's first steps, and DFT finished it. No distortion of lower symmetry was looked for, except any that an order of spins or orbitals brings, so the crystal may be unstable against one.", "The values with spin–orbit coupling rest on a further run, with no atom moved. All the others leave it out. In our tests on six compounds, our DFT code and VASP differed by 0.01 eV per atom on average in the coupling's effect on the formation energy.", "The hull is built from a list of measured and predicted phases of these elements, in the same method. Most of those were relaxed by a learned potential and then loosely by DFT, which in a few left the potential's cell as it was.", "In our tests the cohesive energies of 22 transition metals missed by 0.4 eV per atom on average, and a compound carries its elements' errors in proportion.", "The states at the Fermi level are averaged over about 0.1 eV.", "A label such as Pt1 counts that element's sites, in the structure's order.", "The formation energy is relative to ω-Zr (lower in r²SCAN than its usual form), fcc Pt and rhombohedral Sb.", "Our list of phases has no other structure of this formula, so none was compared."], "structure": {"cell": {"a": 4.026, "c": 12.156}, "sites": [["Zr", "2g", 0, 0, 0.3348], ["Pt", "1c", 0.5, 0.5, 0], ["Pt", "2e", 0, 0.5, 0.5], ["Pt", "2h", 0.5, 0.5, 0.3348], ["Pt", "4i", 0, 0.5, 0.1725], ["Sb", "1a", 0, 0, 0]], "relaxed_in": "r²SCAN", "before_relaxation": {"source": "a calculated one from the Alexandria database", "space_group": "P4/mmm", "cell": {"a": 4.062, "c": 12.231}, "sites": [["Zr", "2g", 0, 0, 0.3349], ["Pt", "1c", 0.5, 0.5, 0], ["Pt", "2e", 0, 0.5, 0.5], ["Pt", "2h", 0.5, 0.5, 0.3345], ["Pt", "4i", 0, 0.5, 0.1725], ["Sb", "1a", 0, 0, 0]]}}, "values": {"formation_energy_eV_per_atom": -0.788, "energy_above_hull_meV_per_atom": 50, "cohesive_energy_eV_per_atom": 6.21, "band_gap_eV": 0.0, "states_at_fermi_level_per_eV_per_atom": 0.3, "unenhanced_sommerfeld_coefficient_mJ_per_K2_per_mol_of_atoms": 0.71, "density_g_per_cm3": 17.36, "volume_Å3_per_atom": 16.42, "magnetic_order": "none", "formation_energy_with_spin_orbit_eV_per_atom": -0.75, "band_gap_with_spin_orbit_eV": 0.0, "states_at_fermi_level_with_spin_orbit_per_eV_per_atom": 0.31, "dimensions_of_bonding": 3, "is_polar": false, "nearest_neighbours_Å": {"Pt–Pt": 2.82, "Zr–Pt": 2.82, "Pt–Sb": 2.85}, "neighbours": {"Zr": "12 Pt (4 at 2.82, 4 at 2.84 and 4 at 2.85 Å) [cuboctahedron]", "Pt1": "4 Sb at 2.85 Å and 8 Pt at 2.91 Å [cuboctahedron]", "Pt2": "4 Zr at 2.84 Å and 8 Pt (4 at 2.84 and 4 at 2.85 Å) [cuboctahedron]", "Pt3": "8 Pt (4 at 2.82 and 4 at 2.84 Å) and 4 Zr at 2.85 Å [cuboctahedron]", "Pt4": "8 Pt (2 at 2.82, 4 at 2.85 and 2 at 2.91 Å), 2 Zr at 2.82 Å and 2 Sb at 2.91 Å [cuboctahedron]", "Sb": "12 Pt (4 at 2.85 and 8 at 2.91 Å) [cuboctahedron]"}, "lowest_mixture_of_other_formulas": [{"formula": "ZrPt3", "space_group": "P6_3/mmc", "share_of_atoms": 0.633, "formation_energy_eV_per_atom": -1.119, "structure_is_from": "the Materials Project"}, {"formula": "Pt5Sb2", "space_group": "Cmcm", "share_of_atoms": 0.292, "formation_energy_eV_per_atom": -0.302, "structure_is_by_analogy": true}, {"formula": "ZrPt8", "space_group": "I4/mmm", "share_of_atoms": 0.075, "formation_energy_eV_per_atom": -0.544, "structure_is_from": "the Materials Project"}], "energy_above_that_mixture_meV_per_atom": 50}, "notes_on_the_results": {"notes": ["No lower state came from starting with parallel spins."]}, "run_times": {"relaxation_and_ground_state": ["The learned potential PET-MAD, first guess at the structure, which DFT may not use (12 atoms): 13 s on 4 vCPUs (AMD EPYC).", "Our DFT code, r²SCAN single point, 5 runs (12 atoms): from 10 s (144 k-points, light settings) to 24 s (432 k-points) on 4 vCPUs, summing to 83 s.", "Our DFT code, r²SCAN relaxation (12 atoms, 243 k-points, 4 steps): 9 s on 16 vCPUs (AMD EPYC).", "Our DFT code, r²SCAN single point with band energies (12 atoms, 256 k-points, bands at 115 k-points): 13 s on 16 vCPUs (AMD EPYC).", "Our DFT code, r²SCAN single point with density of states (12 atoms, 147 k-points, 1,176-point k-mesh for the density of states): 13 s on 16 vCPUs (AMD EPYC).", "Our DFT code, r²SCAN+SOC single point with density of states (12 atoms, 147 k-points, 1,176-point k-mesh for the density of states): 35 s on 16 vCPUs (AMD EPYC).", "Together these used 25 vCPU-minutes."]}}